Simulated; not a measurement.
{"what": "One Ar atom of 15 eV hits bare Mo(110), along the normal, as an ion from a plasma would", "aimed_at": "a point 0.1 Å from the highest Mo atom", "series": "Other records change one of the energy, the projectile, the angle, the aim and the surface.", "method": "Born–Oppenheimer dynamics on r²SCAN forces from plane-wave PAW DFT in VASP, at a cutoff of 400 eV, with the PAW files Mo_sv_GW and Ar_GW, the Γ point, Gaussian smearing of 0.2 eV and no dipole correction. Our script moved the atoms by velocity Verlet, with a varying time step. The slab was relaxed in r²SCAN, to forces of 0.03 eV/Å, and starts at rest, with no thermal or zero-point motion. The Ar arrives as a neutral atom with 15 eV far from the surface, and stands for an ion that has been neutralised on its way in. The atoms at the slab's back are on weak springs, with friction and a mass of at least 16 daltons, so that they take up the shock as a deep solid would. Atoms over 5.4 Å to the side of the first contact have a weaker friction, which takes up what would have spread sideways, unless the projectile has touched them or they're off their sites. Spin-polarised states are tried as atoms come loose, but only for H and for those with two or more unpaired electrons when free, and not always for fast ones, which can be taken out from 1 Å beyond a bond's length. If a trial's state is lower, and the atom or group that gains the moment is loose, that gets the difference back as motion, having been pulled back by too high a state. Otherwise the difference is lost. Whatever comes clear of the slab is taken out of the cell, and its energy is corrected for the rest of its way by calculating it and the slab apart. The run ends 60 fs after the last atom had 1 eV or was on its way out, or at a limit of time or steps. It goes on for up to 510 fs after the hardest collision while a halogen, or a projectile heavier than He, is driven in and most of the energy is potential, since it may then rebound. If a bond has changed, an atom other than H is over 2 Å from its place, or the slab has gained or lost an atom, it's then relaxed with its back held, which is a sudden quench.", "surface": "The slab was cut from the bulk crystal, with 5 atomic layers. The lowest 2 are held at the bulk's places. For this impact it was repeated sideways, to 2.17 times the area. The cell is Mo₁₃₀, over 182 Å², and 8.8 Å thick. Here only 26 atoms count as its back, and the rest are free.", "known_errors": "This is one trajectory, and no yield or mean. The first collision changes smoothly with the aim and the energy, but what leaves and what damage stays can change wholly with a shift of a few tenths of an Å, as a real surface's vibrations would bring. The surface is undamaged, where one under a plasma is soon disordered. The electrons stay in their ground state, so an ion's neutralisation energy and any heating of the electrons are left out. The usual cells' sizes and frictions were tested with the learned potential NEP89 and a ZBL repulsion, on 780 impacts of Ar at 25 to 75 eV on 13 surfaces, against cells of about 800 to 1,500 atoms, which for the amorphous ones were wider but no deeper. The projectile's fate was the same in 97%, and the energy that it kept differed by a mean 0.4% of the impact's. Where either cell lost an atom off its top, both lost as many in about 70%. The counts of broken bonds differed by 28% of their mean. In r²SCAN this method passed our check against measured scattering and trapping of noble gases on Pt and W, which doesn't test damage or sputtering. For Xe of 4 to 14 eV on Pt(111), the 89 of 96 trajectories that left at the measured angles lost a mean 47% of their energy, against 53% measured at 800 K (Rettner, Barker and Bethune, Phys. Rev. Lett. 67, 2183 (1991), read off a later replot). Their mean error was 11% of the loss, and 34% of its larger changes, of which 94% had the right sign. That met the mark that we had set beforehand. Of He atoms of 8, 15 and 25 eV on W(100), in a narrower cell of 64 atoms with the c(2×2) reconstruction, 0 of 32, 4 of 32, 9 of 32 weren't reflected, which a thin slab and a short run overstate, against 1%, 6%, 20% measured (van Gorkum and Kornelsen, Radiat. Eff. 52, 25 (1980)). That met the mark that we had set beforehand.", "depths": "Depths count down from the host's top, which is the highest atom of its own elements in the slab at rest, outside any loose molecule, and are negative above that. Bonds are judged by distance.", "first_atoms_near_the_line_of_flight_in_r²SCAN": [{"atom": "Mo", "depth_Å": 0.0, "off_the_line_by_Å": 0.1, "bonded_to": "10 Mo", "its_shortest_bond_Å": 2.64, "Bader_charge_e": -0.06}, {"atom": "Mo", "depth_Å": 2.12, "off_the_line_by_Å": 1.47, "bonded_to": "14 Mo", "its_shortest_bond_Å": 2.64, "Bader_charge_e": 0.06}, {"atom": "Mo", "depth_Å": 2.12, "off_the_line_by_Å": 1.67, "bonded_to": "14 Mo", "its_shortest_bond_Å": 2.64, "Bader_charge_e": 0.06}, {"atom": "Mo", "depth_Å": 4.37, "off_the_line_by_Å": 0.1, "bonded_to": "14 Mo", "its_shortest_bond_Å": 2.72, "Bader_charge_e": 0.02}], "outcome_in_r²SCAN": "The Ar is reflected, and keeps 4.43 eV (29.6% of its energy). Nothing else leaves within 310 fs. No bond is left broken or new.", "the_trajectory_in_r²SCAN": {"fs": 310, "steps": 80, "the_projectile's_greatest_depth_Å": -1.54, "its_closest_approaches_Å": {"Mo": 1.65}, "what_came_clear": [{"what": "Ar", "through": "the top", "clear_after_fs": 92, "kinetic_energy_far_away_eV": 4.43, "degrees_from_the_normal": 8, "turned_by_degrees": 172, "cost_of_the_rest_of_its_way_when_taken_out_eV": 0.03}], "greatest_kinetic_energy_of_one_of_the_slab's_atoms_eV": {"Mo": {"in_the_trajectory": 8.71, "from_a_head-on_collision_of_two_free_atoms": 12.45}}, "where_the_energy_is_at_the_end_eV": {"the_motion_of_all_that_left": 4.43, "the_motion_of_all_that_stayed": 3.32, "potential_energy": 5.26, "taken_up_by_friction": 2.27, "lost_by_the_total's_error": -0.29}, "some_steps": {"columns": ["fs", "the projectile's depth, Å", "its kinetic energy, eV", "its nearest atom, Å", "the slab's kinetic energy, eV", "the potential energy, eV"], "rows": [[1.3, -4.19, 15.03, "Mo 4.19", 0.0, -0.03], [8.9, -3.54, 15.01, "Mo 3.54", 0.0, -0.03], [16.6, -2.89, 14.91, "Mo 2.89", 0.0, 0.08], [24.3, -2.24, 13.86, "Mo 2.24", 0.01, 1.11], [35.0, -1.57, 1.25, "Mo 1.65", 2.41, 11.45], [55.1, -2.13, 3.97, "Mo 2.98", 6.46, 4.73], [69.6, -2.78, 4.38, "Mo 3.83", 5.05, 5.74], [83.6, -3.42, 4.46, "Mo 4.32", 4.93, 5.78], [124.3, null, null, null, 3.05, 7.67], [292.3, null, null, null, 3.92, 4.89]]}}, "the_hardest_collision": {"about": "The step with the greatest force on the projectile, before anything had left. Its potential energy counts from the slab at rest and the projectile far away, and is a single point in each method on r²SCAN's structures. ", "fs": 35.0, "depth_Å": -1.57, "nearest_atom": "Mo", "distance_Å": 1.65, "r²SCAN_force_eV_per_Å": 42.1, "the_projectile's_kinetic_energy_eV": 1.25, "potential_energy_eV": {"r²SCAN": 11.45, "r²SCAN+rVV10": 11.25, "PBEsol": 10.67, "RPBE": 11.94}, "the_methods'_spread": "1.27 eV, which is 8% of the impact's energy"}, "tests": [{"test": "The whole impact again in PBEsol, on the slab relaxed in that at the same lattice", "outcome": "The Ar is reflected, and keeps 4.26 eV (28.4% of its energy). Nothing else leaves within 305 fs. No bond is left broken or new.", "the_projectile's_greatest_depth_Å": -1.53, "the_fastest_recoil_eV": 8.93}, {"test": "The whole impact again in RPBE, on the slab relaxed in that at the same lattice", "note": "This one first stopped at 323 fs, and was continued in case a displaced atom had been slow only at its turning point.", "outcome": "The Ar is reflected, and keeps 4.65 eV (31.0% of its energy). Nothing else leaves within 593 fs. No bond is left broken or new.", "the_projectile's_greatest_depth_Å": -1.55, "the_fastest_recoil_eV": 8.45}], "starting_structure": {"about": "36 atoms at and beneath the first contact, relaxed in r²SCAN. All places are in Cartesian Å, with x and y from the aim, and z from the host's top. The line of flight crosses x = y = 0 at z = 0.00.", "cell": [[8.532, -10.725, 0.0], [13.745, 4.022, 0.0], [0.0, 0.0, 22.8]], "atoms": ["Mo -0.09 -0.03 0.00", "Mo 2.28 -1.37 0.00", "Mo 0.38 2.65 0.00", "Mo -0.57 -2.71 0.00", "Mo -2.46 1.31 0.00", "Mo 2.75 1.31 0.00", "Mo -2.94 -1.37 0.00", "Mo 1.80 -4.06 0.00", "Mo -1.99 3.99 0.00", "Mo 5.12 -0.03 0.00", "Mo 3.22 3.99 0.00", "Mo -3.41 -4.06 0.00", "Mo -5.31 -0.03 0.00", "Mo 4.65 -2.72 0.00", "Mo 0.85 5.33 0.00", "Mo 1.33 0.64 -2.12", "Mo -1.52 -0.70 -2.12", "Mo 0.85 -2.04 -2.12", "Mo -1.04 1.98 -2.12", "Mo 3.70 -0.70 -2.12", "Mo 1.80 3.32 -2.12", "Mo -1.99 -3.39 -2.12", "Mo -3.89 0.64 -2.12", "Mo 4.17 1.98 -2.12", "Mo 3.22 -3.39 -2.12", "Mo -0.57 4.66 -2.12", "Mo 0.38 -4.73 -2.12", "Mo -3.41 3.32 -2.12", "Mo -4.36 -2.04 -2.12", "Mo -0.09 -0.03 -4.37", "Mo 2.28 -1.37 -4.37", "Mo 0.38 2.65 -4.37", "Mo -0.57 -2.71 -4.37", "Mo -2.46 1.31 -4.37", "Mo 2.75 1.31 -4.37", "Mo -2.94 -1.37 -4.37"]}, "run_times": ["r²SCAN relaxation in VASP, 2 runs (130 atoms): 4,029 to 4,378 s each on 32 vCPUs (AMD EPYC).", "single points of a free atom or molecule in VASP, in several spin states (r²SCAN) (1 atoms): 32 s on 16 vCPUs (AMD EPYC).", "a leg of a r²SCAN trajectory in VASP, 3 runs (131 atoms): 3,880 to 12,239 s each on 32 vCPUs (AMD EPYC).", "single points in VASP (r²SCAN, r²SCAN+rVV10, PBEsol, RPBE), 2 runs (130 to 131 atoms): 1,856 to 2,795 s each on 32 vCPUs (AMD EPYC).", "single points of a free atom or molecule in VASP, in several spin states (r²SCAN, r²SCAN+rVV10, PBEsol, RPBE) (1 atoms): 54 s on 16 vCPUs (AMD EPYC).", "r²SCAN single point in VASP, with Bader's charges by critic2 (130 atoms): 1,314 s on 32 vCPUs (AMD EPYC).", "PBEsol relaxation in VASP (130 atoms): 6,671 s on 32 vCPUs (AMD EPYC).", "single points of a free atom or molecule in VASP, in several spin states (PBEsol) (1 atoms): 13 s on 16 vCPUs (AMD EPYC).", "a leg of a PBEsol trajectory in VASP (131 atoms): 10,464 s on 32 vCPUs (Intel Xeon).", "RPBE relaxation in VASP (130 atoms): 6,357 s on 32 vCPUs (AMD EPYC).", "single points of a free atom or molecule in VASP, in several spin states (RPBE) (1 atoms): 24 s on 16 vCPUs (AMD EPYC).", "a leg of a RPBE trajectory in VASP, 4 runs (131 atoms): 2,848 to 12,166 s each on 32 vCPUs (AMD EPYC, Intel Xeon).", "RPBE relaxation in VASP, after an impact (130 atoms): 7,081 s on 32 vCPUs (Intel Xeon)."]}